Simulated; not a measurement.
{"formula": "C10H10MnN8O6", "space_group": "P-1", "property": "effective masses", "method": {"name": "r²SCAN+rVV10 without spin–orbit coupling or phonons, as the bare bands' conductivity masses, averaged over each edge's carriers at 300 K", "program": "The DFT code and BoltzTraP2 26.3.1"}, "notes": ["A carrier's mass is the harmonic mean over directions.", "The distance to the next band is the least at one k-point, among the states within 0.1 eV of the edge.", "A density-of-states mass is that of one band with both spins which would hold as many carriers.", "The moments are held in their order, which a real crystal may have lost at 300 K. Another order, even of nearly the same energy, can halve or double a heavy mass.", "Values are capped at 50 mₑ. A heavier mass is only rough, and the interpolation's noise can make it far too light.", "Coordinates of k are in the reciprocal axes of the conventional cell.", "The remaining notes are on the crystal's structure and ground state.", "Without a U, the gap in r²SCAN+rVV10 of a compound with moments on an open d shell can be several times too narrow.", "r²SCAN+rVV10 can choose the wrong magnetic order, or give one to a crystal that really has none."], "caution": "Some of these results are doubtful; see the notes after them.", "values": {"electron_mass_mₑ": 2.3, "electron_masses_by_direction_mₑ": {"at 11° from a": 1.3, "at 6° from [1−1−1]": 2.7, "at 10° from [1−11]": 7.3}, "electron_density_of_states_mass_mₑ": 2.3, "effective_density_of_conduction_states_at_300_K_per_cm3": 8.7e+19, "conduction_bottom_at": "zone-boundary point k = (0.5, 0.5, 0.5)", "distance_to_the_next_conduction_band_of_its_spin_eV": 0.07, "distance_to_the_conduction_bottom_of_the_other_spin_eV": 0.02, "hole_mass_mₑ": 45, "hole_masses_by_direction_mₑ": {"along a": 16, "at 11° from [011]": "over 50", "at 12° from [01−1]": "over 50"}, "hole_density_of_states_mass_mₑ": 11, "effective_density_of_valence_states_at_300_K_per_cm3": 9.4e+20, "valence_top_at": "zone-boundary point k = (0, 0.5, 0)", "distance_to_the_next_valence_band_of_its_spin_eV": 0.13, "distance_to_the_valence_top_of_the_other_spin_eV": 1.24}, "structure": {"cell": {"a": 4.802, "b": 8.267, "c": 9.191, "alpha": 73.92, "beta": 91.15, "gamma": 76.42}, "sites": [["Mn", "1a", 0, 0, 0], ["C", "2i", 0.1219, 0.2728, 0.1259], ["C", "2i", 0.1276, 0.4472, 0.3028], ["C", "2i", 0.1326, 0.771, 0.6436], ["C", "2i", 0.2074, 0.4034, 0.1685], ["C", "2i", 0.3068, 0.9728, 0.6674], ["O", "2i", 0.1751, 0.2189, 0.011], ["O", "2i", 0.2039, 0.5639, 0.3453], ["O", "2i", 0.365, 0.819, 0.1468], ["N", "2i", 0.0452, 0.6435, 0.6062], ["N", "2i", 0.0512, 0.8085, 0.773], ["N", "2i", 0.1642, 0.9398, 0.7898], ["N", "2i", 0.2947, 0.873, 0.5738], ["H", "2i", 0.1082, 0.612, 0.5075], ["H", "2i", 0.3223, 0.717, 0.2203], ["H", "2i", 0.3393, 0.4758, 0.097], ["H", "2i", 0.4265, 0.0712, 0.6457], ["H", "2i", 0.4641, 0.2196, 0.9032]], "relaxed_in": "r²SCAN+rVV10", "starting_structure": "a measured one from the Crystallography Open Database"}, "ground_state": {"method": "r²SCAN+rVV10", "program": "dft", "energy_above_hull_meV_per_atom": 162, "magnetic_order": "ferromagnetic", "kind_of_order_is_decided_in_this_method": false}, "notes_on_the_results": {"notes": ["Holes, whose edge lies at the zone-boundary point k = (0, 0.5, 0): 15.7 mₑ along a, 570 at 11° from [011] and 970 at 12° from [01−1], with a harmonic mean of 45.0. Their density-of-states mass, that of one band with both spins which would hold as many carriers as all their valleys do, is 11.2 mₑ. At the edge's own wavevector, the next band of its spin lies 0.22 eV lower. Among the states within 0.1 eV of the edge, that vertical distance falls to about 0.13 eV. The other spin's edge lies about 1.24 eV lower.", "The gap of these bands, 2.53 eV, is well under HSE06's, 4.26, so their edges may be other states than the real ones, or have other shapes.", "The remaining notes are on the crystal's structure and ground state.", "Its volume ends 5% smaller than in the measured structure from which it began. The calculation leaves out thermal and zero-point expansion.", "The magnetic order is undecided, since the lowest states are too close to rank with confidence.", "The gap depends on the order: in r²SCAN+rVV10 and on the same k-points, another state, with opposed spins and no net moment, has a gap that is 0.05 eV wider."], "on_the_method": {"known_error": "We have no test on magnets or on crystals of molecules or on bands as narrow as its holes', whose masses depend strongly on the functional, and whose real carriers often hop as small polarons."}}, "run_times": {"this_property": ["r²SCAN+rVV10 single point with band energies, 5 runs (35 atoms, 128 k-points, spin-polarised): from 42 s (bands at 91 k-points) to 53 s (bands at 320 k-points) on 16 vCPUs, summing to 4.1 min.", "BoltzTraP2, band interpolation and Boltzmann transport (35 atoms, 6 bands, 582 irreducible k-points): 11 s on 4 vCPUs (AMD EPYC).", "Together these used 66 vCPU-minutes."]}}